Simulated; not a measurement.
{"formula": "ZnV2Te2O10", "space_group": "P-1", "property": "effective masses", "method": {"name": "r²SCAN without spin–orbit coupling or phonons, as the bare bands' conductivity masses, averaged over each edge's carriers at 300 K", "program": "The DFT code and BoltzTraP2 26.3.1"}, "notes": ["A carrier's mass is the harmonic mean over directions.", "The distance to the next band is the least at one k-point, among the states within 0.1 eV of the edge.", "Coordinates of k are in the reciprocal axes of the conventional cell.", "The remaining notes are on the crystal's structure and ground state.", "In our tests on thirteen oxides of pentavalent V, the gap in r²SCAN was from 13% narrower than the measured one to 30% wider, and more often wider."], "caution": "Some of these results are doubtful; see the notes after them.", "structure": {"cell": {"a": 4.814, "b": 6.38, "c": 6.542, "alpha": 84.9, "beta": 70.12, "gamma": 72.94}, "sites": [["Zn", "1a", 0, 0, 0], ["V", "2i", 0.3583, 0.8874, 0.3679], ["Te", "2i", 0.2827, 0.4075, 0.2209], ["O", "2i", 0.0471, 0.0265, 0.2917], ["O", "2i", 0.2819, 0.6172, 0.4107], ["O", "2i", 0.2975, 0.6652, 0.9587], ["O", "2i", 0.3493, 0.157, 0.8604], ["O", "2i", 0.4065, 0.1749, 0.4238]], "relaxed_in": "r²SCAN", "starting_structure": "a calculated one from the Open Quantum Materials Database"}, "values": {"electron_mass_mₑ": 4.1, "electron_masses_by_direction_mₑ": {"at 17° from [1−1−1]": 2.2, "at 17° from [01−1]": 4.7, "at 8° from a": 14}, "electron_density_of_states_mass_mₑ": 9.1, "effective_density_of_conduction_states_at_300_K_per_cm3": 6.9e+20, "conduction_bottom_at": "zone-boundary point k = (0.5, 0.5, 0)", "distance_to_the_next_conduction_band_eV": 0.15, "hole_mass_mₑ": 1.6, "hole_masses_by_direction_mₑ": {"at 22° from b": 0.7, "at 17° from c": 3.0, "at 6° from the normal to the bc plane": 7.7}, "hole_density_of_states_mass_mₑ": 2.3, "effective_density_of_valence_states_at_300_K_per_cm3": 9e+19, "valence_top_at": "zone-boundary point k = (0.5, 0, 0)", "distance_to_the_next_valence_band_eV": 0.35}, "ground_state": {"method": "r²SCAN", "program": "dft", "energy_above_hull_meV_per_atom": 0, "magnetic_order": "none"}, "notes_on_the_results": {"on_the_method": {"known_error": "We have no test on bands as narrow as its electrons', whose masses depend strongly on the functional, and whose real carriers often hop as small polarons, while in our tests the holes' masses of nine semiconductors were 13% off HSE06's."}}, "run_times": {"this_property": ["r²SCAN single point with band energies, 5 runs (15 atoms, 60 k-points): from 6 s (bands at 262 k-points) to 24 s (bands at 320 k-points) on 16 vCPUs (AMD EPYC), summing to 66 s.", "r²SCAN single point with band energies (15 atoms, 60 k-points, bands at 1 k-point): 9 s on 4 vCPUs (AMD EPYC).", "BoltzTraP2, band interpolation and Boltzmann transport (15 atoms, 5 bands, 683 irreducible k-points): 12 s on 4 vCPUs (AMD EPYC).", "Together these used 19 vCPU-minutes."]}}